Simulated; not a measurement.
{"formula": "C8H8Br2CoN2S2", "space_group": "C2/c", "property": "effective masses", "method": {"name": "r²SCAN+rVV10 without spin–orbit coupling or phonons, as the bare bands' conductivity masses, averaged over each edge's carriers at 300 K", "program": "The DFT code and BoltzTraP2 26.3.1", "known_error": "We have no test on magnets or on bands as narrow as its electrons' and holes', whose masses depend strongly on the functional, and whose real carriers often hop as small polarons."}, "notes": ["A carrier's mass is the harmonic mean over directions.", "The distance to the next band is the least at one k-point, among the states within 0.1 eV of the edge.", "The moments are held in their order, which a real crystal may have lost at 300 K. Another order, even of nearly the same energy, can halve or double a heavy mass.", "Values are capped at 50 mₑ. A heavier mass is only rough, and the interpolation's noise can make it far too light.", "Coordinates of k are in the reciprocal axes of the conventional cell.", "The remaining notes are on the crystal's structure and ground state.", "Without a U, the gap in r²SCAN+rVV10 of a compound with moments on an open d shell can be several times too narrow.", "r²SCAN+rVV10 can choose the wrong magnetic order, or give one to a crystal that really has none."], "caution": "Some of these results are doubtful; see the notes after them.", "values": {"electron_mass_mₑ": 5.0, "electron_masses_by_direction_mₑ": {"normal to the bc plane": 2.4, "along c": 5.8, "along b": "over 50"}, "electron_density_of_states_mass_mₑ": 5.2, "effective_density_of_conduction_states_at_300_K_per_cm3": 3e+20, "conduction_bottom_at": "zone-boundary point k = (0, 1, 0)", "distance_to_the_next_conduction_band_of_its_spin_eV": 0.23, "hole_mass_mₑ": 13, "hole_masses_by_direction_mₑ": {"at 9° from a": 6.5, "at 9° from the normal to the ab plane": 14, "along b": "over 50"}, "hole_density_of_states_mass_mₑ": 7.8, "effective_density_of_valence_states_at_300_K_per_cm3": 5.5e+20, "valence_top_at": "zone-boundary point k = (0, 1, 0.5)", "distance_to_the_next_valence_band_of_its_spin_eV": 0.3}, "structure": {"cell": {"a": 10.464, "b": 15.94, "c": 7.299, "beta": 103.33}, "sites": [["N", "8f", 0.2496, 0.1562, 0.1246], ["H", "4e", 0, 0.3346, 0.25], ["H", "4e", 0, 0.645, 0.25], ["H", "8f", 0.1619, 0.1854, 0.0756], ["H", "8f", 0.1983, 0.4115, 0.4121], ["H", "8f", 0.1872, 0.3159, 0.7649], ["Co", "4e", 0, 0.8788, 0.25], ["C", "4e", 0, 0.4025, 0.25], ["C", "4e", 0, 0.577, 0.25], ["C", "8f", 0.1112, 0.4457, 0.3421], ["C", "8f", 0.1131, 0.4665, 0.8398], ["C", "8f", 0.2346, 0.4215, 0.9284], ["S", "8f", 0.1505, 0.0285, 0.9055], ["Br", "8f", 0.081, 0.2102, 0.5401]], "relaxed_in": "r²SCAN+rVV10", "starting_structure": "a measured one from the Crystallography Open Database"}, "ground_state": {"method": "r²SCAN+rVV10", "program": "dft", "energy_above_hull_meV_per_atom": 226, "magnetic_order": "antiferromagnetic"}, "notes_on_the_results": {"notes": ["Electrons, whose edge lies at the zone-boundary point k = (0, 1, 0): 2.36 mₑ normal to the bc plane, 5.81 along c and 240 along b, with a harmonic mean of 5.01. Their density-of-states mass, with all bands and valleys, is 5.24 mₑ. At the edge's own wavevector, the next band of its spin lies 0.31 eV higher. Among the states within 0.1 eV of the edge, that vertical distance falls to about 0.23 eV.", "Holes, whose edge lies at the zone-boundary point k = (0, 1, 0.5): 6.47 mₑ at 9° from a, 13.6 at 9° from the normal to the ab plane and 130 along b, with a harmonic mean of 12.7. Their density-of-states mass, with all bands and valleys, is 7.84 mₑ. At the edge's own wavevector, the next band of its spin lies 0.41 eV lower. Among the states within 0.1 eV of the edge, that vertical distance falls to about 0.30 eV.", "HSE06 puts the conduction bottom at zone-boundary point k = (0, 0, 0.5), so the electrons' masses may differ from these.", "The gap of these bands, 1.50 eV, is well under HSE06's, 2.95, but HSE06 can overstate the gaps of such compounds, so either may be the nearer."]}, "run_times": {"this_property": ["r²SCAN+rVV10 single point with band energies, 5 runs (46 atoms, 80 k-points, spin-polarised): from 87 s (bands at 33 k-points) to 3.4 min (bands at 320 k-points) on 16 vCPUs (AMD EPYC), summing to 14 min.", "BoltzTraP2, band interpolation and Boltzmann transport (46 atoms, 10 bands, 233 irreducible k-points): 5 s on 4 vCPUs (Intel Xeon).", "Together these used 3.6 vCPU-hours."]}}